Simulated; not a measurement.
{"formula": "Ba2RhPt3As4", "space_group": "P-4m2", "property": "plasma frequency and Fermi velocity", "method": {"name": "r²SCAN", "program": "The DFT code and BoltzTraP2 26.3.1", "known_error": "In our tests on 28 metals, its plasma frequencies missed the measured ones by 13% in the median and were mostly too high, most of all in the magnets Fe and FeSn, at 1.7 and 2.6 times the measured."}, "notes": ["BoltzTraP2 interpolated the bands from 605 irreducible k-points. The sums over the Fermi surface are at 300 K, without spin–orbit coupling. The plasma frequency is Drude's, unscreened. All electrons are taken to have one mean free path λ, which isn't calculated. Correlations that make electrons heavier are left out."], "structure": {"cell": {"a": 4.561, "c": 10.048}, "sites": [["Ba", "2g", 0, 0.5, 0.2545], ["Rh", "1a", 0, 0, 0], ["Pt", "1b", 0.5, 0.5, 0], ["Pt", "2g", 0, 0.5, 0.6112], ["As", "1c", 0.5, 0.5, 0.5], ["As", "1d", 0, 0, 0.5], ["As", "2g", 0, 0.5, 0.8817]], "relaxed_in": "r²SCAN", "starting_structure": "a calculated one from the Alexandria database"}, "values": {"plasma_frequency_eV": 4.11, "rms_fermi_velocity_1e5_m_per_s": 4.99, "resistivity_times_mean_free_path_1e-16_ohm_m2": 15.7, "lowest_plasma_frequency_eV": 1.76, "highest_plasma_frequency_eV": 4.88, "resistivity_times_mean_free_path_along_best_axis_1e-16_ohm_m2": 11.1, "resistivity_times_mean_free_path_along_worst_axis_1e-16_ohm_m2": 87.6}, "ground_state": {"method": "r²SCAN", "program": "dft", "energy_above_hull_meV_per_atom": 88, "magnetic_order": "none"}, "notes_on_the_results": {"notes": ["The plasma frequency is 4.88 eV in the ab plane and 1.76 along c, with a root mean square of 4.11. On their own k-mesh, these sums have 0.54 states per eV and atom at the Fermi level.", "The resistivity times λ is 11.1 × 10⁻¹⁶ Ω m² in the ab plane and 87.6 along c, with a harmonic mean of 15.7."]}, "run_times": {"this_property": ["r²SCAN single point with band energies (10 atoms, 216 k-points, bands at 50 k-points): 32 s on 4 vCPUs (Intel Xeon).", "r²SCAN single point with band energies, 6 runs (10 atoms, 216 k-points): from 16 s (bands at 105 k-points) to 43 s (bands at 605 k-points) on 16 vCPUs (AMD EPYC), summing to 3.2 min.", "BoltzTraP2, band interpolation and Boltzmann transport, 4 runs (10 atoms, 5 bands): from 5 s (50 irreducible k-points) to 9 s (605 irreducible k-points) on 4 vCPUs (AMD EPYC), summing to 25 s.", "Together these used 55 vCPU-minutes."]}}